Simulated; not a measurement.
{"formula": "C12H9ClN2O4S", "space_group": "Cc", "property": "Bader charges", "method": {"name": "r²SCAN+rVV10, with Bader's analysis of the density", "program": "our DFT code", "known_error": "In our tests on over 100 crystals, our DFT code's and VASP's mean charges of an element differed by 0.01 e in the median, and by about 0.3 e at most, in perchlorates, where our DFT code's match a calculation with all the electrons."}, "notes": ["Sites are numbered by element in the order of the structure's list, and are given only where an element's atoms differ by 0.05 e or more.", "A Bader charge is not an oxidation state: in a salt it's usually smaller, and in an alloy it also counts how the atoms share the space.", "Our own script averages the atoms' charges, and gives any maximum of the density on a bond between two like atoms of a non-metal or metalloid to those atoms.", "The remaining notes are on the crystal's structure and ground state.", "In a crystal of molecules, the gap in r²SCAN+rVV10 was typically 35 to 45% narrower than by G₀W₀ in our tests."], "values": {"mean_charges_e": {"C": 0.04, "H": 0.15, "O": -0.94, "N": -0.5, "S": 3.15, "Cl": -0.23}, "charges_of_unlike_sites_e": {"C1": 0.01, "C2": 0.01, "C3": 0.0, "C4": 0.04, "C5": -0.2, "C6": 0.03, "C7": 0.34, "C8": 0.22, "C9": 0.03, "C10": 0.02, "C11": -0.01, "C12": 0.03, "H1": 0.07, "H2": 0.13, "H3": 0.12, "H4": 0.1, "H5": 0.1, "H6": 0.12, "H7": 0.49, "H8": 0.09, "H9": 0.09, "O1": -0.49, "O2": -1.38, "O3": -0.48, "O4": -1.4, "N1": -1.39, "N2": 0.38}, "mean_basin_volumes_Å3": {"C": 10.5, "H": 5.8, "O": 17.2, "N": 10.2, "S": 5.6, "Cl": 29.8}}, "structure": {"cell": {"a": 4.984, "b": 12.88, "c": 19.222, "beta": 96.99}, "sites": [["C", "4a", 0, 0.0237, 0], ["C", "4a", 0.0129, 0.0391, 0.7583], ["C", "4a", 0.0449, 0.116, 0.966], ["C", "4a", 0.0923, 0.0437, 0.2198], ["C", "4a", 0.1324, 0.1359, 0.7515], ["C", "4a", 0.15, 0.0637, 0.4872], ["C", "4a", 0.2366, 0.1198, 0.9192], ["C", "4a", 0.2898, 0.0277, 0.176], ["C", "4a", 0.326, 0.1516, 0.7062], ["C", "4a", 0.3492, 0.0599, 0.4425], ["C", "4a", 0.3902, 0.0323, 0.908], ["C", "4a", 0.4071, 0.0685, 0.6679], ["H", "4a", 0.0409, 0.4639, 0.372], ["H", "4a", 0.0056, 0.1194, 0.2251], ["H", "4a", 0.0575, 0.4214, 0.1324], ["H", "4a", 0.3489, 0.4802, 0.5358], ["H", "4a", 0.3617, 0.4722, 0.2935], ["H", "4a", 0.414, 0.2272, 0.7004], ["H", "4a", 0.4646, 0.2282, 0.8724], ["H", "4a", 0.4693, 0.1279, 0.4344], ["H", "4a", 0.4307, 0.3152, 0.4759], ["O", "4a", 0.078, 0.3939, 0.6065], ["O", "4a", 0.1444, 0.334, 0.7833], ["O", "4a", 0.2582, 0.1992, 0.1411], ["O", "4a", 0.2927, 0.2788, 0.3266], ["N", "4a", 0.2705, 0.2141, 0.8819], ["N", "4a", 0.3811, 0.1173, 0.1384], ["S", "4a", 0.0639, 0.2359, 0.8096], ["Cl", "4a", 0.0848, 0.1793, 0.5282]], "relaxed_in": "r²SCAN+rVV10", "starting_structure": "a measured one from the Crystallography Open Database"}, "ground_state": {"method": "r²SCAN+rVV10", "program": "our DFT code", "energy_above_hull_meV_per_atom": 394, "magnetic_order": "none"}, "notes_on_the_results": {"notes": ["The remaining notes are on the crystal's structure and ground state.", "Its volume ends 7% smaller than in the measured structure from which it began. The calculation leaves out thermal and zero-point expansion."]}, "run_times": {"this_property": ["Our DFT code, r²SCAN+rVV10 single point with Bader charges (58 atoms, 75 k-points): 44 s on 16 vCPUs (AMD EPYC)."]}}